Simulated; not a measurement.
{"formula": "Zn2OS", "space_group": "I-42d", "property": "lattice thermal conductivity", "of": {"temperature_K": 600}, "method": {"name": "the phonons' Boltzmann equation with three-phonon, four-phonon and isotope scattering, and wave-like tunnelling between branches, on forces from r²SCAN", "program": "The DFT code, phono3py 4.13 and FourPhonon 1.3, with our own scripts for the force constants", "known_error": "In our tests near 300 K, some in PBEsol, crystals that were too anharmonic for this method or had imaginary modes came out at 0.3 to 4 times the measured value."}, "notes": ["The crystal is taken as perfectly ordered, and any mixing of its elements on one kind of site, as in a solid solution, would usually lower the conductivity, and greatly if their masses differ widely.", "Wavevectors q are in the reciprocal axes of the conventional cell.", "The remaining notes are on the crystal's structure and ground state.", "The gap of an oxide of Zn, Cd, In or tetravalent Sn in r²SCAN is often half the real one."], "caution": "Some of these results are doubtful; see the notes after them.", "values": {"conductivity_W_per_m_K": null}, "structure": {"cell": {"a": 4.958, "c": 9.901}, "sites": [["Zn", "8d", 0.1943, 0.25, 0.125], ["O", "4a", 0, 0, 0], ["S", "4b", 0, 0, 0.5]], "relaxed_in": "r²SCAN", "starting_structure": "a calculated one from the Open Quantum Materials Database"}, "ground_state": {"method": "r²SCAN", "program": "dft", "energy_above_hull_meV_per_atom": 65, "magnetic_order": "none"}, "notes_on_the_results": {"notes": ["The conductivity isn't settled, since in displacements as large as thermal motion's at 600 K the cubic forces are 30.1% of the harmonic ones, and we trust force constants of the lattice at rest only up to 30%. Its phonons' widths are on average 3.4% of their frequencies. The fitted force constants give no imaginary phonon.", "The solution itself came to 9.01 W/(m K), as a mean over directions. That and the figures below may be far off, and count as no values. In our tests, crystals that were too anharmonic mostly came out at 0.4 to 0.9 times their measured conductivities, but CuI at 4 times. The force constants were fitted to the forces in 140 randomly displaced supercells, with Born charges found by perturbation theory with r²SCAN.", "By direction, the solution came to 8.76 W/(m K) in the plane of a and b, and 9.52 along c.", "The heat capacity is 2.61 MJ/(m³ K). In displacements as large as classical thermal motion's, the cubic forces are 30% of the harmonic ones. The strongest bonds set that figure, which says little of a loosely held atom. Over all the modes, most of which carry little heat, the phonons' widths are on average 3.4% of their frequencies. Four-phonon collisions make 21% of the scattering of those that carry the heat.", "Half of the heat is carried by phonons below 54 cm⁻¹, and nine tenths below 110, in a spectrum that reaches 507 and whose widest gap runs from 353 to 427. Half is carried by free paths of over 72 nm, in modes that hold 0.70% of the heat capacity. Half is carried by phonons that are faster than 3.0 km/s, and half by those that live longer than 23 ps. These medians follow whichever modes still carry the heat, so more scattering can raise them.", "By frequency, in steps of 20 cm⁻¹ from zero, the shares of the heat are 5, 24, 27, 26, 6, 3, 3 and 3%, with 4% above 160. By branch, counted from the lowest at each wavevector, the first 6 carry 31, 28, 29, 1, 1 and 2%, and the other 18 together 9%.", "These are the 8 modes with the largest shares of the heat on this mesh of 1,210 wavevectors, each with its number of equivalent wavevectors, its frequency, speed and lifetime, and their joint share: branch 3 at q = (1/11, 0, 1/5), ×8, 53 cm⁻¹, 5.7 km/s, 45 ps, 6.0%; branch 3 at q = (1/11, 0, 0), ×4, 32 cm⁻¹, 5.2 km/s, 93 ps, 5.6%; branch 1 at q = (1/11, 0, 0), ×4, 17 cm⁻¹, 2.9 km/s, 210 ps, 3.9%; branch 3 at q = (1/11, 1/11, 1/5), ×8, 68 cm⁻¹, 5.8 km/s, 25 ps, 3.1%; branch 3 at q = (1/11, 1/11, 0), ×4, 48 cm⁻¹, 5.4 km/s, 44 ps, 2.6%; branch 3 at q = (0, 0, 1/5), ×2, 36 cm⁻¹, 5.3 km/s, 68 ps, 2.5%; branch 2 at q = (1/11, 0, 0), ×4, 21 cm⁻¹, 3.4 km/s, 89 ps, 2.3%; branch 2 at q = (1/11, 0, 1/5), ×8, 33 cm⁻¹, 3.4 km/s, 44 ps, 2.2%. The modes nearest Γ also stand for the longer waves that the mesh misses, so their shares, and those of the lowest frequencies, depend on the mesh. The four-phonon rates are sampled at random, so the lifetime and share of a mode that is scattered mostly that way can be far off.", "It would be 29% higher without four-phonon scattering, 2% higher with one isotope of each element, and the same by relaxation times. Tunnelling between modes gives 3% of it, or 0.29 W/(m K), which is left out of the shares of the heat above. Our own correction for the longest sound waves, which phono3py's mesh samples poorly, gives 13% of the conductivity. In grains of 100 nm, whose walls scatter every phonon, it is 4.98 W/(m K), or 55% as much. Of the heat in those grains, tunnelling aside, half is carried below 67 cm⁻¹ and nine tenths below 146, and the lowest three branches carry 78%. With the bulk crystal's tunnelling, the conductivity within such a grain is 4.78 W/(m K) along a, 4.78 along b and 5.37 along c. Tunnelling isn't calculated again for the mean values without four-phonon scattering, with one isotope of each element and in grains, but is held at 0.29 W/(m K).", "By the fitted force constants, the lowest optical mode at Γ is 102 cm⁻¹, with 88% of its kinetic energy on Zn and 11% on S; and the lowest mode of the waves that double the cell, at q = (1/2, 1/2, 0), is 74 cm⁻¹, with 77% of its kinetic energy on Zn and 20% on S.", "A separate calculation of its harmonic spectrum, by frozen waves, found no imaginary mode at its own wavevectors."]}, "run_times": {"this_property": ["Drawing of randomly displaced supercells: 1 s on 4 vCPUs (Intel Xeon).", "r²SCAN single point, 58 runs (40 atoms): from 8 s (12 k-points) to 18 s (24 k-points) on 16 vCPUs (AMD EPYC), summing to 11 min.", "r²SCAN single point, 86 runs: from 11 s (24 atoms, 18 k-points) to 28 s (32 atoms, 16 k-points) on 4 vCPUs (AMD EPYC), summing to 25 min.", "r²SCAN DFPT permittivity and Born charges with their ground state (8 atoms, 128 k-points, further k-points of its own for the field's response): 29 s on 4 vCPUs (AMD EPYC 9R45).", "phono3py and FourPhonon, phonon Boltzmann transport with three-phonon scattering and randomly sampled four-phonon processes, after a fit of force constants to given forces (8 atoms, 1,210 three-phonon q-points): 2.3 min on 16 vCPUs (AMD EPYC).", "Together these used 5.2 vCPU-hours."]}}